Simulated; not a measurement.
{"formula": "Sc3Np(BO3)4", "space_group": "R3", "property": "Bader charges", "method": {"name": "r²SCAN+U (U = 1 eV on Np), with Bader's analysis of the density", "program": "our DFT code", "known_error": "In our tests on over 100 crystals, our DFT code's and VASP's mean charges of an element differed by 0.01 e in the median, and by about 0.3 e at most, in perchlorates, where our DFT code's match a calculation with all the electrons."}, "notes": ["A Bader charge is not an oxidation state: in a salt it's usually smaller, and in an alloy it also counts how the atoms share the space.", "Our own script averages the atoms' charges, and gives any maximum of the density on a bond between two like atoms of a non-metal or metalloid to those atoms.", "The values leave out spin–orbit coupling.", "The remaining notes are on the crystal's structure and ground state.", "The ground state's moments on neptunium are the spins alone, without the orbital moments that spin–orbit coupling brings. The real moments on neptunium, and their order, may be quite different, or they may vanish.", "An order of f orbitals can distort a crystal far more here than it really does.", "With spin–orbit coupling a gap in r²SCAN+U is usually too narrow, so it needn't be nearer the real one than the gap without.", "r²SCAN+U can choose the wrong magnetic order, or give one to a crystal that really has none."], "caution": "The crystal's structure or ground state is in some doubt; see the notes after the results.", "structure": {"cell": {"a": 9.814, "c": 7.932}, "sites": [["Sc", "9b", 0.008, 0.5518, 0], ["Np", "3a", 0, 0, 0.9769], ["B", "3a", 0, 0, 0.5033], ["B", "9b", 0.1191, 0.3374, 0.8334], ["O", "9b", 0.0112, 0.5958, 0.5076], ["O", "9b", 0.0162, 0.1993, 0.1794], ["O", "9b", 0.1319, 0.4423, 0.4839], ["O", "9b", 0.1437, 0.1369, 0.5039]], "relaxed_in": "r²SCAN+U (U = 1 eV on Np)", "starting_structure": "a calculated one from the Alexandria database"}, "values": {"mean_charges_e": {"Sc": 2.18, "Np": 2.27, "B": 2.42, "O": -1.54}, "mean_basin_volumes_Å3": {"Sc": 8.4, "Np": 18.9, "B": 1.5, "O": 14.2}}, "ground_state": {"method": "r²SCAN+U", "program": "our DFT code", "energy_above_hull_meV_per_atom": 0, "magnetic_order": "ferromagnetic", "kind_of_order_is_decided_in_this_method": false}, "notes_on_the_results": {"notes": ["The remaining notes are on the crystal's structure and ground state.", "The crystal's relaxation began in space group R32 with 20 atoms in the primitive cell, and didn't keep that symmetry.", "The magnetic order is undecided, since the lowest states are too close to rank with confidence.", "The gap depends on the order: in r²SCAN+U and on the same k-points, another state, with opposed spins and no net moment, has a gap that is 0.12 eV wider."]}, "run_times": {"this_property": ["Our DFT code, r²SCAN+U single point with Bader charges (20 atoms, 6×6×6 k-mesh, spin-polarised): 63 s on 16 vCPUs (Intel Xeon)."]}}